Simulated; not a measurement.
{"formula": "CaNiUS3", "space_group": "Cmcm", "property": "electric field gradients and quadrupole couplings", "method": {"name": "r²SCAN", "program": "our DFT code", "known_error": "In our tests on 74 crystals, none a known magnet or with a U, 83 quadrupole couplings lay typically 10% from the measured ones, but small ones can be far off, and in four salts with nearly degenerate d orbitals Fe's Mössbauer splittings were mostly 1.6 to 3 times too large."}, "notes": ["The gradients are for atoms at rest. Vzz is the tensor's principal value of largest size. A coupling is the size of eQVzz/h, for the isotope's tabulated quadrupole moment Q (Stone, IAEA, INDC(NDS)-0833, 2021). A site's number counts its element's sites in the structure's order.", "Spin–orbit coupling is left out, which can move the gradients at and beside U. In our tests it moved some heavy elements' by next to nothing, and Bi's in Bi₂Se₃ by over half.", "The gradient at Ni is less sure than the known error says. In our repeats of gradients over 0.3 × 10²¹ V/m² that passed our other checks, our DFT code's and VASP's sizes differed by over a quarter at 17 of 48 sites of Ni and 12 of 44 of Ir, against 4% of all others.", "The gradients are those of the magnetic state, whose order, uneven filling of the orbitals or slight distortion can give a site a gradient or an asymmetry that the structure's symmetry forbids. Where it makes a site's atoms differ, the largest is given. An NQR line leaves out the hyperfine field of that order, which would split it.", "The remaining notes are on the crystal's structure and ground state.", "A partly filled 5f shell has several states in r²SCAN, and a calculation can end in one that is up to 0.1 eV per atom above the lowest, with another gap and another ranking of the magnetic orders.", "The ground state's moments on uranium are the spins alone, without the orbital moments that spin–orbit coupling brings. The real moments on uranium, and their order, may be quite different, or they may vanish.", "r²SCAN puts the filled 5f levels of uranium too high and the empty ones too low, so the real gap may be much wider than r²SCAN's.", "r²SCAN can choose the wrong magnetic order, or give one to a crystal that really has none."], "caution": "Some of these results are doubtful; see the notes after them.", "values": {"sites": {"Ca": {"Vzz_1e21_V_per_m2": 1.69, "asymmetry": 0.79, "isotope": "43Ca", "quadrupole_coupling_size_MHz": 1.67, "highest_NQR_line_MHz": 0.334}, "Ni": {"Vzz_1e21_V_per_m2": -1.73, "asymmetry": 0.0, "isotope": "61Ni", "quadrupole_coupling_size_MHz": 6.77, "highest_NQR_line_MHz": 3.38}, "U": {"Vzz_1e21_V_per_m2": null}, "S1": {"Vzz_1e21_V_per_m2": 5.19, "asymmetry": 0.73, "Vzz_axis": "along a", "isotope": "33S", "quadrupole_coupling_size_MHz": 8.71, "highest_NQR_line_MHz": 4.73}, "S2": {"Vzz_1e21_V_per_m2": 4.69, "asymmetry": 0.0, "Vzz_axis": "towards a neighbouring Ni", "isotope": "33S", "quadrupole_coupling_size_MHz": 7.87, "highest_NQR_line_MHz": 3.94}}}, "structure": {"cell": {"a": 3.822, "b": 12.449, "c": 10.219}, "sites": [["Ca", "4c", 0, 0.2516, 0.25], ["Ni", "4c", 0, 0.5232, 0.25], ["U", "4a", 0, 0, 0], ["S", "4c", 0, 0.9213, 0.25], ["S", "8f", 0, 0.3577, 0.5821]], "relaxed_in": "r²SCAN", "starting_structure": "a calculated one from the Alexandria database"}, "ground_state": {"method": "r²SCAN", "program": "our DFT code", "energy_above_hull_meV_per_atom": 33, "magnetic_order": "ferrimagnetic"}, "notes_on_the_results": {"notes": ["In 10²¹ V/m², Vzz comes out as −6.92 (asymmetry 0.90) at U. That isn't given as a value, since the f shell may be partly filled, and this calculation can't be relied on for which of its orbitals are filled.", "By Löwdin's projections, S1's p orbital along the axis of Vzz holds 1.53 electrons, and the two across it 1.57 each on average; S2's p orbital along the axis of Vzz holds 1.53 electrons, and the two across it 1.57 each on average. These counts move charge from anions to cations, so they compare only between sites with like neighbours, and to about 0.03 electron. In our tests an imbalance of under 0.2 electron followed the gradient poorly.", "Where the asymmetry is near 1, Vzz's sign and axis say little."]}, "run_times": {"this_property": ["Our DFT code, r²SCAN single point with electric field gradients (12 atoms, 180 k-points, spin-polarised): 83 s on 16 vCPUs (Intel Xeon).", "Our DFT code, r²SCAN single point (12 atoms, 180 k-points, spin-polarised): 78 s on 16 vCPUs (Intel Xeon).", "Together these used 43 vCPU-minutes."]}}